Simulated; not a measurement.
{"formula": "NaV2O4", "space_group": "Cc", "property": "relaxed structure and ground state", "method": {"name": "PBE+U (U = 2.4 eV on V)", "program": "dft", "in_general": "The crystal is relaxed with density functional theory in a plane-wave PAW code, using PBE+U, with spin. That is PBE, a GGA functional, with Dudarev's U of 2.4 eV on V, 2.8 eV on Cr, 3.9 eV on Mn, 3.5 eV on Fe, 3.32 eV on Co, 6.2 eV on Ni, 4.38 eV on Mo and 6.2 eV on W. DFT starts from a learned potential's guess (PET-MAD or PET-OMat) where that lies near the starting structure, and from the starting structure too where the guess goes far. A few collinear magnetic orders are tried wherever a moment survives, and the relaxation keeps the starting symmetry unless such an order, or an order of the orbitals, lowers it. All this is at 0 K, for perfectly ordered crystals, without zero-point energy, spin–orbit coupling or long-range dispersion forces. Each U acts on the metal's d orbitals, made orthogonal to its neighbours' orbitals. The values are those that Wang et al. use (2021, Sci. Rep. 11, 15496), but we refitted V's, Cr's and Fe's to measured enthalpies, since theirs act on other orbitals and are too strong on these. With a U the d electrons can settle in several states. So where a magnetic ion's electrons have a choice of orbitals, or a magnet has little or no gap, the DFT code searches for the lowest state within the cell. Where its orbitals have less symmetry than the crystal, the atoms are free to follow.", "caveats": ["The reference energies of O₂, F₂, Cl₂ and each metal with a U, and most values of U, were fitted to measured formation enthalpies, which may have included this crystal's."]}, "notes": ["The crystal began in space group C2/c with 14 atoms in the primitive cell, and lost some of that symmetry."], "caution": "Some of these results are doubtful; see the notes after them.", "values": {"volume_Å3_per_atom": 12.39, "density_g_per_cm3": 3.62, "formation_energy_eV_per_atom": -2.37, "band_gap_eV": 0.74, "least_direct_gap_eV": 0.8, "magnetic_order": "ferromagnetic", "net_spin_moment_μB_per_formula_unit": 3.0, "largest_atomic_spin_moment_μB": 1.41}, "structure": {"cell": {"a": 11.913, "b": 5.91, "c": 5.131, "beta": 106.24}, "sites": [["Na", "4a", 0, 0.186, 0], ["V", "4a", 0.2464, 0.3691, 0.9905], ["V", "4a", 0.2505, 0.1289, 0.5135], ["O", "4a", 0.1548, 0.1008, 0.7759], ["O", "4a", 0.1615, 0.3771, 0.2721], ["O", "4a", 0.3365, 0.1225, 0.2286], ["O", "4a", 0.3415, 0.365, 0.7131]], "relaxed_in": "PBE+U (U = 2.4 eV on V)", "starting_structure": "a measured one from the Crystallography Open Database", "before_relaxation": {"space_group": "C2/c", "cell": {"a": 11.841, "b": 5.71, "c": 4.971, "beta": 105.32}, "sites": [["Na", "4e", 0, 0.199, 0.25], ["V", "8f", 0.2487, 0.1334, 0.7698], ["O", "8f", 0.1478, 0.124, 0.0176], ["O", "8f", 0.1614, 0.372, 0.5318]]}}, "measured": ["Measured at 293 K, in space group C2/c: a = 11.841 Å, b = 5.710 Å, c = 4.971 Å and β = 105.32° (Didier et al., Inorganic Chemistry, 2012; COD 4330682). The relaxed volume is 7.0% larger. The relaxed crystal is less symmetric than the measured one: its cell's shape differs by strains of up to 2.2%, and its atoms are displaced by up to 0.16 Å."], "notes_on_the_results": {"notes": ["Relaxed NaV₂O₄: space group Cc, 14 atoms in the primitive cell, 12.39 Å³ per atom, 3.62 g/cm³", "Neighbours: Na has 6 O at 2.33 to 2.79 Å. V1 has 6 O at 1.97 to 2.08 Å [VO₆ octahedron, angles 81 to 100°]. V2 has 6 O at 1.88 to 2.02 Å [VO₆ octahedron, angles 82 to 100°]. O1 has 3 V (1 at 1.96, 1 at 2.00 and 1 at 2.06 Å) and 2 Na at 2.48 and 2.61 Å. O2 and O3 have 3 V at 1.96 to 2.02 Å and 1 Na at 2.33 to 2.34 Å. O4 has 3 V (1 at 1.88, 1 at 2.05 and 1 at 2.08 Å) and 2 Na at 2.45 and 2.79 Å. The shortest V–V distance is 2.84 Å, Na–V 3.14 Å and Na–Na 3.38 Å.", "Formation energy: −2.370 eV per atom, from bcc Na (space group Im-3m), V's fitted energy and O₂'s fitted energy.", "Magnetism: undecided, since the lowest states are too close to rank with confidence. One has opposed spins and no net moment, and the results here are for another, which is ferromagnetic, with a net moment of 3.00 μB per formula unit (μ₀M = 0.403 T). The moments within atomic spheres, whose radii are about 0.4 of each atom's shortest bond and so grow with it, are V2 0.92, V1 1.41, O4 −0.03 μB.", "This is the lowest state found from 15 collinear starts. On the structure relaxed from parallel spins, rougher runs with fewer k-points give the states these energies in meV per V, by the share of pairs that are opposed: parallel, 0; none of V1–V2 at 2.84 Å, none at 2.94 Å, none at 2.97 Å, all at 5.93 Å and all of V1–V1 at 5.96 Å, 0.0; none of V1–V2 at 2.84 Å, none at 2.94 Å, all at 2.97 Å, half at 5.93 Å and half of V1–V1 at 5.96 Å, +3.2; all of V1–V2 at 2.84 Å, all at 2.94 Å, none at 2.97 Å, half at 5.93 Å and half of V1–V1 at 5.96 Å, +25. With the full k-points, and relaxed only where that promised a gain, the best other state lies within 0.1 meV per V of it. In the rougher runs, an opposed order at +3.2 meV per V has a gap in PBE+U that is 0.30 eV wider than parallel spins'. The list leaves out further states, from +7.0 up.", "Occupations of the d shells' natural orbitals, out of 1 for each spin, with U = 2.4 eV on V: V2, majority 0.98, 0.37, 0.34, 0.29, 0.23 and minority 0.31, 0.28, 0.16, 0.15, 0.10; V1, majority 0.96, 0.89, 0.30, 0.27, 0.16 and minority 0.25, 0.22, 0.11, 0.09, 0.08.", "These electrons may settle in several states, and this is the lowest that a search found in this cell. Their orbitals have less symmetry than the starting structure, and the atoms were free to follow.", "Band gap (PBE+U): 0.74 eV, indirect, from a point near k = (0.51, 0.51, −0.34) to a point near k = (0.01, 0.25, 0). Both edges belong to the majority spin. The least direct gap within one spin is 0.80 eV, at the zone-boundary point k = (0.5, 0.5, 0). Here k is in the reciprocal axes of the conventional cell."]}, "run_times": {"this_calculation": ["PBE+U single point, 13 runs (14 atoms): from 8 s (80 k-points, light settings) to 31 s (80 k-points, spin-polarised, light settings) on 4 vCPUs (AMD EPYC), summing to 4.1 min.", "PBE+U single point, 12 runs (spin-polarised): from 12 s (28 atoms, 40 k-points, light settings) to 2.4 min (28 atoms, 144 k-points) on 16 vCPUs, summing to 8.4 min.", "PBE+U search for the lowest filling of the orbitals, 3 runs (14 atoms, spin-polarised, light settings): from 14 s (18 k-points) to 3.2 min (16 k-points) on 4 vCPUs (AMD EPYC), summing to 4.1 min.", "PBE+U relaxation, 11 runs (spin-polarised): from 14 s (14 atoms, 120 k-points, 2 steps) to 2.8 min (14 atoms, 120 k-points, 11 steps) on 16 vCPUs, summing to 12 min.", "PBE+U single point with band energies, 2 runs (14 atoms, 288 k-points, spin-polarised): 25 s (bands at 89 k-points) and 69 s (bands at 396 k-points) on 16 vCPUs.", "Together these used 6.3 vCPU-hours."]}}